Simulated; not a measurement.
{"formula": "Y2FeGa8", "space_group": "P4/mmm", "property": "orbital make-up of the electronic states", "method": {"name": "r²SCAN, with Löwdin's projections of the states", "program": "our DFT code", "known_error": "In our tests on 61 crystals, our DFT code and VASP agreed within 0.05 eV on a centre and 1 point on a share nine times in ten, but another choice of orbitals often changes a share by 10 to 60% of itself, and typically moves a centre by 0.1 eV, or by 0.3 for an early metal's d and 0.7 for a metal's p."}, "notes": ["Our DFT code projects the states on free atoms' orbitals, made orthogonal by Löwdin's method, and our own script averages over energy, so counts and shares are approximate.", "A shell's centre is the mean energy of the middle 80% of its filled states, over all its element's atoms, and its marks are the means around their 10% and 90% points. Its count includes its share of the bonds, so a formally empty shell has one too.", "Energies are from the Fermi level, and states are counted down to −12 eV, or −17 for Y 4d, Ga 4s and Ga 4p. A shell may have gaps between its marks, so its centre is a mean and needn't be a level. Weight in a distant band can pull a mark far out, and the centre too.", "Densities of states are of both spins, and are converged to about 5%, except beside narrow peaks and in dips. Those at the Fermi level are averaged over about 0.1 eV, so beside a steep edge they take in its tail.", "The rest of the states lies in shells that aren't named, such as most elements' outer s, or in no orbital, as between the atoms. Most metals' empty p shells aren't projected on, so their neighbours' counts and shares take in part of that weight.", "The d shell of Y is wide enough to take in part of the neighbours' states, so its weight in the filled states and at the Fermi level can be too high.", "The remaining notes are on the crystal's structure and ground state.", "r²SCAN puts the magnetic metals Cr, Fe and Co too low in energy beside many of their compounds, so one that has been made can seem unstable, most of all where that element is among its competing phases.", "r²SCAN can give a metal moments that are too large, or that the real one lacks, and can choose the wrong order."], "values": {"filled_shells": {"Y 4d": {"electrons_per_atom": 2.5, "centre_eV": -2.8, "lower_mark_eV": -6.9, "upper_mark_eV": -0.6}, "Fe 3d": {"electrons_per_atom": 6.9, "centre_eV": -2.34, "lower_mark_eV": -4.0, "upper_mark_eV": -0.7}, "Ga 4s": {"electrons_per_atom": 1.1, "centre_eV": -6.37, "lower_mark_eV": -9.5, "upper_mark_eV": -2.6}, "Ga 4p": {"electrons_per_atom": 2.0, "centre_eV": -3.46, "lower_mark_eV": -8.1, "upper_mark_eV": -0.9}}, "states_at_the_fermi_level_per_eV_per_atom": 0.33, "mean_states_per_eV_per_atom_in_ranges_from_the_fermi_level": {"−1.5 to 0 eV": 0.45, "−0.3 to 0 eV": 0.31, "0 to 0.3 eV": 0.36, "0 to 1.5 eV": 0.41}, "shares_at_the_fermi_level_percent": {"Ga 4p": 40, "Fe 3d": 25, "Y 4d": 19, "Ga 4s": 13, "the rest": 3}, "states_at_the_fermi_level_per_eV_per_atom_of_its_element": {"Y 4d": 0.35, "Fe 3d": 0.89, "Ga 4s": 0.06, "Ga 4p": 0.18}}, "structure": {"cell": {"a": 4.222, "c": 11.124}, "sites": [["Y", "2g", 0, 0, 0.3074], ["Fe", "1a", 0, 0, 0], ["Ga", "2e", 0, 0.5, 0.5], ["Ga", "2h", 0.5, 0.5, 0.3058], ["Ga", "4i", 0, 0.5, 0.1168]], "relaxed_in": "r²SCAN", "starting_structure": "a calculated one from the Alexandria database"}, "ground_state": {"method": "r²SCAN", "program": "our DFT code", "energy_above_hull_meV_per_atom": 30, "magnetic_order": "antiferromagnetic"}, "notes_on_the_results": {"notes": ["Within 1.5 eV of the Fermi level the density of states, per eV and atom and averaged over about 0.1 eV, is highest (0.77) at −1.45 eV. Within 1.5 eV of the Fermi level it is lowest (0.31) at −0.05 eV."]}, "run_times": {"this_property": ["Our DFT code, r²SCAN single point with density of states (22 atoms, 6×6×6 k-mesh, 12×12×12 k-mesh for the density of states, spin-polarised): 2.8 min on 16 vCPUs (AMD EPYC)."]}}